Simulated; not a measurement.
{"formula": "BaNiSi3", "space_group": "I4mm", "property": "Bader charges", "method": {"name": "r²SCAN, with Bader's analysis of the density", "program": "our DFT code", "known_error": "In our tests on over 100 crystals, our DFT code's and VASP's mean charges of an element differed by 0.01 e in the median, and by about 0.3 e at most, in perchlorates, where our DFT code's match a calculation with all the electrons."}, "notes": ["Sites are numbered by element in the order of the structure's list, and are given only where an element's atoms differ by 0.05 e or more.", "A Bader charge is not an oxidation state: in a salt it's usually smaller, and in an alloy it also counts how the atoms share the space.", "Our own script averages the atoms' charges, and gives any maximum of the density on a bond between two like atoms of a non-metal or metalloid to those atoms.", "Electrons between the atoms, as in an electride, count as an atom's unless the density has a maximum there."], "values": {"mean_charges_e": {"Ba": 1.17, "Ni": -0.55, "Si": -0.21}, "charges_of_unlike_sites_e": {"Si1": -0.46, "Si2": -0.08}, "mean_basin_volumes_Å3": {"Ba": 22.6, "Ni": 15.6, "Si": 18.1}}, "structure": {"cell": {"a": 4.283, "c": 10.087}, "sites": [["Ba", "2a", 0, 0, 0], ["Ni", "2a", 0, 0, 0.349], ["Si", "2a", 0, 0, 0.6065], ["Si", "4b", 0, 0.5, 0.2505]], "relaxed_in": "r²SCAN", "starting_structure": "a calculated one from the Alexandria database"}, "ground_state": {"method": "r²SCAN", "program": "our DFT code", "energy_above_hull_meV_per_atom": 107, "magnetic_order": "none"}, "run_times": {"this_property": ["Our DFT code, r²SCAN single point with Bader charges (5 atoms, 972 k-points): 23 s on 4 vCPUs (Intel Xeon)."]}}